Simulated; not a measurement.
{"formula": "BaCr2O4", "space_group": "Pmmn", "property": "relaxed structure and formation energy", "method": {"name": "r²SCAN+U (U = 1 eV on Cr)", "program": "dft", "known_error": "On oxides and halides with a U in our tests, it missed measured formation enthalpies by 0.03 eV per atom and volumes by 1% on average. Its competing phases and elements may have used any of our builds. Put on one zero, their energies agreed within 0.13 meV per atom in nine of ten, but about one magnetic run in fifty ended in another state."}, "notes": ["A learned potential took the relaxation's first steps, and DFT finished it. No distortion of lower symmetry was looked for, except any that an order of spins or orbitals brings, so the crystal may be unstable against one.", "The hull is built from a list of measured and predicted phases of these elements, in the same method. Most of those were relaxed by a learned potential and then loosely by DFT, which in a few left the potential's cell as it was.", "The energies of the metals with a U, and of O₂, F₂ and Cl₂, each have a shift that is fitted to measured formation enthalpies.", "A label such as Ba1 counts that element's sites, in the structure's order.", "The formation energy is relative to bcc Ba, Cr's fitted energy and O₂'s fitted energy.", "In our tests on oxides, the gap in r²SCAN with a U missed measured ones by 0.5 eV on average, and was about as often too wide as too narrow.", "r²SCAN+U can choose the wrong magnetic order, or give one to a crystal that really has none."], "caution": "Some of these results are doubtful; see the notes after them.", "structure": {"origin_choice": 2, "cell": {"a": 5.926, "b": 12.321, "c": 5.171}, "sites": [["Ba", "2a", 0.25, 0.25, 0.1323], ["Ba", "2b", 0.25, 0.75, 0.4437], ["Cr", "4c", 0, 0, 0], ["Cr", "4e", 0.25, 0.0052, 0.5022], ["O", "4e", 0.25, 0.086, 0.8311], ["O", "4e", 0.25, 0.5803, 0.1685], ["O", "8g", -0.0029, 0.0871, 0.3335]], "relaxed_in": "r²SCAN+U (U = 1 eV on Cr)", "before_relaxation": {"source": "a measured one from the Crystallography Open Database", "space_group": "Pmmn", "origin_choice": 2, "cell": {"a": 5.921, "b": 12.286, "c": 5.146}, "sites": [["Ba", "2a", 0.25, 0.25, 0.1348], ["Ba", "2b", 0.25, 0.75, 0.4432], ["Cr", "4c", 0, 0, 0], ["Cr", "4e", 0.25, 0.0052, 0.5012], ["O", "4e", 0.25, 0.086, 0.834], ["O", "4e", 0.25, 0.582, 0.17], ["O", "8g", 0.001, 0.087, 0.336]]}}, "values": {"formation_energy_eV_per_atom": -2.611, "energy_above_hull_meV_per_atom": 0, "band_gap_eV": 2.58, "gap_is_direct": false, "least_direct_gap_eV": 2.87, "density_g_per_cm3": 5.37, "volume_Å3_per_atom": 13.48, "magnetic_order": "antiferromagnetic", "kind_of_order_is_decided_in_this_method": true, "net_moment_μB_per_formula_unit": 0.0, "dimensions_of_bonding": 3, "is_polar": false, "nearest_neighbours_Å": {"Cr–O": 1.97, "Ba–O": 2.53}, "neighbours": {"Ba1 and Ba2": "6 O at 2.53 to 2.74 Å [distorted BaO₆ trigonal prism]", "Cr1 and Cr2": "6 O at 1.97 to 2.04 Å [CrO₆ octahedron, angles 84 to 97°]", "O1 and O2": "3 Cr at 1.97 to 2.02 Å and 1 Ba at 2.53 to 2.55 Å", "O3": "3 Cr (1 at 2.01, 1 at 2.03 and 1 at 2.04 Å) and 2 Ba at 2.71 and 2.74 Å"}, "shortest_distances_of_other_pairs_Å": {"Cr–Cr": 2.96, "Ba–Cr": 3.16, "Ba–Ba": 3.69}, "lowest_mixture_of_other_formulas": [{"formula": "Ba3Cr2O6", "space_group": "R-3c", "share_of_atoms": 0.524, "formation_energy_eV_per_atom": -2.703, "structure_is_by_analogy": true}, {"formula": "Cr2O3", "space_group": "R-3c", "share_of_atoms": 0.476, "formation_energy_eV_per_atom": -2.375, "structure_is_from": "the Materials Project"}], "energy_above_that_mixture_meV_per_atom": -64}, "measured": ["Measured at an unlisted temperature: a = 5.921 Å, b = 12.286 Å and c = 5.146 Å (Cuno and Müller-Buschbaum, Zeitschrift für anorganische und allgemeine Chemie, 1988; COD 2002409). The relaxed volume is 0.9% larger. In the measured cell, the relaxed fractional coordinates put every atom within 0.03 Å of its measured place.", "Measured on BaCr2O4 (orthorhombic): density 4.9 g/cm³.", "Measured: volume 13.37 Å³/atom (diffraction)."], "notes_on_the_results": {"notes": ["Through its 6 O, Ba1 shares edges with 2 Ba and 6 Cr, and corners with 6 Cr. Through its 6 O, Ba2 shares faces with 2 Cr, edges with 2 Ba, and corners with 12 Cr. Through its 6 O, Cr1 shares edges with 2 Ba and 6 Cr, and corners with 4 Ba. Through its 6 O, Cr2 shares a face with 1 Ba, edges with 1 Ba and 6 Cr, and corners with 5 Ba.", "Another structure of this formula, one built by analogy with a form of CaCr₂O₄, in space group Pnma, lies 135 meV per atom above the crystal.", "The relaxed crystal is itself among the listed phases, one from the Materials Project, and the Materials Project or the COD lists a sample in its space group.", "In its magnetic order, a distortion shifts atoms by up to 0.05 Å, which is averaged out in the structure that is given.", "Occupations of the d shells' natural orbitals, out of 1 for each spin, with U = 1 eV on Cr: Cr1, majority 0.98 × 3, 0.32, 0.30 and minority 0.25, 0.24, 0.10, 0.09 × 2; Cr2, majority 0.98 × 3, 0.31 × 2 and minority 0.25, 0.24, 0.10, 0.09 × 2.", "The band gap is indirect, from the zone-boundary point k = (0.5, 0.5, 0) to Γ. The least direct gap lies at Γ. Here k is in the reciprocal axes of the conventional cell."]}, "run_times": {"relaxation_and_ground_state": ["The learned potential PET-OMat, first guess at the structure, which DFT may not use (28 atoms): 8 s on 4 vCPUs (AMD EPYC).", "r²SCAN+U single point, 9 runs (28 atoms): from 22 s (32 k-points, spin-polarised, light settings) to 39 s (24 k-points, spin-polarised) on 4 vCPUs, summing to 4.7 min.", "r²SCAN+U single point, 48 runs (spin-polarised): from 8 s (28 atoms, 24 k-points, light settings) to 90 s (28 atoms, 120 k-points) on 16 vCPUs, summing to 15 min.", "r²SCAN+U relaxation, 7 runs (spin-polarised, 5 steps): from 17 s to 34 s (both of those: 28 atoms, 24 k-points) on 16 vCPUs (AMD EPYC), summing to 2.8 min.", "r²SCAN+U single point with band energies, 2 runs (28 atoms, 120 k-points, spin-polarised): 48 s (bands at 45 k-points) and 78 s (bands at 77 k-points) on 16 vCPUs (AMD EPYC).", "Together these used 5.6 vCPU-hours."]}}